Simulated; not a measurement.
{"material": "amorphous Zr₀.₆Al₀.₄O₁.₈ on monolayer MoS₂", "family": "amorphous insulators on monolayer channels", "design": {"channel": "MoS2", "host": "Zr", "guest": "Al", "share": 0.4, "nitrogen": 0}, "what": "one periodic stack of amorphous Zr₀.₆Al₀.₄O₁.₈ and monolayer MoS₂, with two interfaces", "formula": "Al16Mo12Zr24H8O76S24", "method": "A stack is periodic, with one perfect trigonal prismatic sheet of 12 formula units between the two faces of a film of the insulator. The film was melted and quenched alone by the learned potential PET-MAD, with every mass set to 25 u, and four hydrogens on each face, which extra anions balance (two H₂O in an oxide). Restraints kept it within 21 Å, the anions apart, and each hydrogen on an anion near its face. That potential, with D3's dispersion, laid the sheet on the film and set the stack's height. Then r²SCAN+rVV10 relaxed its atoms for up to about eight steps at Γ, and r²SCAN at one other k-point lined up the sheet and the film's middle by the potentials at their atoms. The insulator's edges are medians over 6 cells of the glass alone, which PET-MAD quenched and r²SCAN relaxed. They are from PBE0 with 1/ε∞ of exact exchange, in one snapshot of PET-MAD's zero-point and 300 K vibrations. The sheet is cut from the 2H crystal, as r²SCAN+rVV10 relaxes that. Its edges are the free sheet's in HSE06, each moved as spin–orbit coupling moves r²SCAN's. The code is our DFT code, but for the crystal, the spin–orbit shifts and the glass's ε∞, which are VASP's.", "check_against_measurements": {"summary": "This method failed its check, against 20 barriers for holes by photoemission on MoS₂ and WS₂ of one or more layers. A change of insulator was 1.31 eV off (root mean square), where 0.5 was allowed and predicting no change gives 1.28. The values were 1.0 eV off, and the worst, one each of TiO₂ and ZnO, 2.5 eV. Three changes of channel on silica were 0.95 eV off, against 0.57. Six conduction edges by internal photoemission were from 0.4 eV too low to 1.4 eV too high. These figures are from before hydrogen was tethered to the anions in the melt. The channel's gap, which the barrier for electrons subtracts, is unchecked, as are the density, the permittivity and the bonds.", "properties": {}}, "caveats": ["The barriers rest on the dipoles of the film's faces, which the potential and the assumed amount of hydrogen set, and the standard errors leave that out. The potential feels no long-range field, and nothing keeps a film unpolarised. So a stack's barriers are for the film's middle, between faces whose own can differ by 2 eV. An insulator that is grown on a sheet may meet it quite differently, and its screening of the sheet's gap isn't included.", "A stack has a gap if r²SCAN gives it over 0.3 eV at its one k-point. The others are averaged in, and the mean is unsound if they are the majority.", "By our own rule, a cell is partly crystallised if its cations' strongest Bragg peak is over half a perfect crystal's. Glassy ones have 0.15 to 0.4 of it, and some lie between.", "The hybrid's gaps of these glasses can miss those of real films by about 2 eV either way. Silica's is 9.9 eV against a measured 8.9 (Afanas'ev and Stesmans, 2000).", "The quick quench leaves defects in some films, such as molecules of water, or silicon with under four anions."], "against_photoemission": "This very pair wasn't compared. In the check's ZrO₂ on monolayer MoS₂, the barrier for holes is 1.51 eV below one group's measured value. In the check's ZrO₂ on multilayer MoS₂, the barrier for holes is 0.23 eV above one group's measured value. Those two groups' measurements conflict by about 1.7 eV, once the calculated change with thickness is allowed for. This design may miss by another amount.", "this_stack": {"electron_barrier_ev": 1.848, "hole_barrier_ev": 2.142, "r2scan_gap_at_one_k_point_ev": 2.127}, "mean_of_all_stacks": {"electron_barrier_ev": 2.16, "hole_barrier_ev": 1.831, "percent_with_a_gap": 100.0}, "partly_crystallised": false, "strongest_bragg_peak_of_the_cations": 0.399, "closest_pair_across_without_hydrogen": {"atoms": "S–O", "angstrom": 2.95}, "hydrogens_on_no_anion": 0, "oxygens_with_two_or_more_hydrogens": 0, "quench_ps": 13.8, "structure_from_learned_potential": {"lattice_angstrom": [[11.0, 0.0, 0.0], [-5.5, 9.526, 0.0], [0.0, 0.0, 25.377]], "sites_fractional": [["Mo", 0.1775, 0.6716, 0.0651], ["S", 0.845, 0.338, 0.004], ["S", 0.8435, 0.3382, 0.126], ["Mo", 0.3446, 0.0049, 0.065], ["S", 0.0112, 0.6721, 0.0037], ["S", 0.0107, 0.6729, 0.126], ["Mo", 0.1777, 0.1714, 0.0658], ["S", 0.8438, 0.8385, 0.0041], ["S", 0.8441, 0.8377, 0.1265], ["Mo", 0.3449, 0.5047, 0.0651], ["S", 0.0122, 0.171, 0.0047], ["S", 0.0113, 0.1719, 0.127], ["Mo", 0.511, 0.838, 0.0654], ["S", 0.1778, 0.5044, 0.004], ["S", 0.1793, 0.5054, 0.126], ["Mo", 0.5107, 0.3378, 0.0649], ["S", 0.1774, 0.0054, 0.0041], ["S", 0.1774, 0.0042, 0.1265], ["Mo", 0.6772, 0.6717, 0.0652], ["S", 0.3432, 0.3374, 0.004], ["S", 0.3449, 0.3387, 0.1266], ["Mo", 0.8443, 0.0049, 0.0656], ["S", 0.511, 0.6718, 0.0041], ["S", 0.5108, 0.6714, 0.1264], ["Mo", 0.6772, 0.1708, 0.0647], ["S", 0.3448, 0.8381, 0.0039], ["S", 0.344, 0.8383, 0.1265], ["Mo", 0.8445, 0.5054, 0.065], ["S", 0.511, 0.1713, 0.0034], ["S", 0.5119, 0.172, 0.1255], ["Mo", 0.0105, 0.8383, 0.0649], ["S", 0.6776, 0.5055, 0.0038], ["S", 0.6775, 0.505, 0.1263], ["Mo", 0.0114, 0.3375, 0.0654], ["S", 0.6774, 0.0039, 0.0042], ["S", 0.677, 0.0053, 0.1266], ["Zr", 0.3032, 0.2581, 0.3658], ["O", 0.9193, 0.9773, 0.6767], ["O", 0.4188, 0.0914, 0.4837], ["Zr", 0.6713, 0.2046, 0.7554], ["O", 0.877, 0.382, 0.4335], ["Zr", 0.5533, 0.5381, 0.4464], ["Zr", 0.7802, 0.3501, 0.6114], ["Zr", 0.8099, 0.1471, 0.3087], ["O", 0.2596, 0.3693, 0.3193], ["O", 0.1766, 0.8187, 0.4245], ["O", 0.483, 0.0149, 0.7251], ["Zr", 0.2957, 0.893, 0.4951], ["O", 0.3807, 0.8066, 0.56], ["Al", 0.2675, 0.3687, 0.5526], ["O", 0.5009, 0.2859, 0.3562], ["O", 0.2071, 0.9803, 0.557], ["O", 0.3973, 0.0704, 0.6334], ["O", 0.1144, 0.7142, 0.5241], ["O", 0.266, 0.094, 0.3165], ["O", 0.8769, 0.1273, 0.4723], ["O", 0.4318, 0.856, 0.4548], ["O", 0.1439, 0.135, 0.6085], ["Al", 0.0399, 0.9789, 0.568], ["O", 0.9689, 0.5005, 0.6429], ["O", 0.7078, 0.4838, 0.6467], ["O", 0.9483, 0.7134, 0.7044], ["Zr", 0.8172, 0.074, 0.6505], ["Al", 0.2693, 0.4849, 0.4501], ["O", 0.3543, 0.5329, 0.5162], ["O", 0.6127, 0.3789, 0.4598], ["O", 0.1968, 0.5969, 0.4454], ["O", 0.8247, 0.2048, 0.5813], ["O", 0.4405, 0.6312, 0.4218], ["Al", 0.3121, 0.6246, 0.7351], ["O", 0.7194, 0.005, 0.7426], ["O", 0.0684, 0.7762, 0.2961], ["O", 0.6681, 0.5594, 0.3829], ["O", 0.9299, 0.6049, 0.3834], ["O", 0.1872, 0.9183, 0.7359], ["Al", 0.5464, 0.8893, 0.721], ["O", 0.6653, 0.1315, 0.8259], ["O", 0.5617, 0.5645, 0.7003], ["Zr", 0.9488, 0.0028, 0.4264], ["O", 0.3878, 0.2773, 0.6552], ["O", 0.1896, 0.1451, 0.7276], ["Zr", 0.0202, 0.5972, 0.4552], ["O", 0.7619, 0.2339, 0.6781], ["O", 0.939, 0.8565, 0.3743], ["O", 0.5245, 0.2668, 0.7519], ["Al", 0.7366, 0.4819, 0.5127], ["O", 0.8852, 0.4986, 0.546], ["O", 0.1481, 0.0876, 0.4058], ["O", 0.736, 0.7896, 0.4401], ["O", 0.8869, 0.1169, 0.3769], ["O", 0.8499, 0.643, 0.4716], ["Zr", 0.0174, 0.6763, 0.593], ["O", 0.3129, 0.4412, 0.6163], ["Al", 0.6329, 0.721, 0.7916], ["Zr", 0.3646, 0.12, 0.7128], ["O", 0.6371, 0.5697, 0.5248], ["Zr", 0.989, 0.4057, 0.7179], ["O", 0.4528, 0.1662, 0.2375], ["Al", 0.1237, 0.7494, 0.71], ["Zr", 0.4026, 0.891, 0.6306], ["O", 0.1822, 0.7785, 0.6434], ["O", 0.9708, 0.9403, 0.4991], ["O", 0.8751, 0.0581, 0.2594], ["O", 0.8775, 0.0056, 0.5742], ["Zr", 0.5309, 0.5022, 0.6296], ["Zr", 0.1994, 0.2869, 0.6747], ["O", 0.6059, 0.9437, 0.6485], ["O", 0.3718, 0.2823, 0.5459], ["O", 0.3478, 0.9229, 0.3408], ["O", 0.691, 0.8531, 0.8422], ["O", 0.4843, 0.7283, 0.7671], ["O", 0.6295, 0.3221, 0.5549], ["Zr", 0.4782, 0.1178, 0.3099], ["O", 0.3576, 0.3752, 0.4374], ["O", 0.9118, 0.2635, 0.7743], ["O", 0.575, 0.6891, 0.5948], ["O", 0.1894, 0.5973, 0.3367], ["Al", 0.4933, 0.2559, 0.5072], ["Al", 0.5769, 0.8215, 0.4377], ["O", 0.9834, 0.0341, 0.8011], ["Zr", 0.3488, 0.7669, 0.3822], ["Al", 0.1418, 0.4185, 0.34], ["O", 0.0052, 0.2614, 0.6683], ["O", 0.7912, 0.7668, 0.7582], ["O", 0.5565, 0.8607, 0.3717], ["Zr", 0.7433, 0.5638, 0.7259], ["O", 0.118, 0.3562, 0.4083], ["O", 0.9199, 0.7895, 0.5845], ["O", 0.8151, 0.4329, 0.747], ["Al", 0.8335, 0.6948, 0.404], ["Zr", 0.1468, 0.9107, 0.3533], ["O", 0.884, 0.1309, 0.8944], ["O", 0.6198, 0.0715, 0.266], ["O", 0.6186, 0.5537, 0.8038], ["Zr", 0.7213, 0.3913, 0.3748], ["Zr", 0.7685, 0.7901, 0.5297], ["O", 0.1444, 0.6204, 0.7428], ["Al", 0.4608, 0.7017, 0.5485], ["Zr", 0.9989, 0.5721, 0.2975], ["Al", 0.9322, 0.2592, 0.4237], ["O", 0.1015, 0.2954, 0.5274], ["Zr", 0.8155, 0.0823, 0.8213], ["Al", 0.927, 0.1677, 0.5383], ["O", 0.972, 0.3478, 0.3128], ["O", 0.6035, 0.8168, 0.5082], ["O", 0.2201, 0.4435, 0.7248], ["Al", 0.3081, 0.143, 0.5962], ["Zr", 0.9908, 0.9226, 0.7344], ["O", 0.0416, 0.5446, 0.2249], ["O", 0.3843, 0.7541, 0.6866], ["O", 0.79, 0.4527, 0.3038], ["O", 0.6746, 0.193, 0.3531], ["H", 0.3711, 0.1741, 0.2306], ["H", 0.0413, 0.4645, 0.2099], ["H", 0.8958, 0.0024, 0.2362], ["H", 0.6045, 0.0405, 0.2299], ["H", 0.5357, 0.4648, 0.8098], ["H", 0.072, 0.121, 0.7999], ["H", 0.7217, 0.8393, 0.876], ["H", 0.8513, 0.171, 0.9204]]}, "structure_after_r2scan": {"lattice_angstrom": [[11.0, 0.0, 0.0], [-5.5, 9.526, 0.0], [0.0, 0.0, 25.377]], "sites_fractional": [["Mo", 0.1931, 0.6624, 0.0699], ["S", 0.8612, 0.3297, 0.0081], ["S", 0.8593, 0.3285, 0.1309], ["Mo", 0.3606, 0.9958, 0.0695], ["S", 0.0269, 0.6627, 0.008], ["S", 0.0267, 0.6643, 0.1307], ["Mo", 0.1941, 0.1625, 0.0701], ["S", 0.8594, 0.8291, 0.0081], ["S", 0.8606, 0.8294, 0.1314], ["Mo", 0.3601, 0.4955, 0.07], ["S", 0.0276, 0.1625, 0.0088], ["S", 0.027, 0.1624, 0.1316], ["Mo", 0.5266, 0.8286, 0.0696], ["S", 0.1935, 0.4956, 0.0084], ["S", 0.1937, 0.4961, 0.1315], ["Mo", 0.5274, 0.3287, 0.0699], ["S", 0.1941, 0.9966, 0.0081], ["S", 0.1939, 0.9954, 0.1314], ["Mo", 0.6934, 0.6622, 0.07], ["S", 0.3605, 0.329, 0.0085], ["S", 0.3609, 0.3291, 0.1316], ["Mo", 0.8601, 0.9957, 0.0699], ["S", 0.5266, 0.6617, 0.0083], ["S", 0.5268, 0.6624, 0.1314], ["Mo", 0.6935, 0.1618, 0.069], ["S", 0.3599, 0.8286, 0.0082], ["S", 0.3602, 0.8293, 0.1313], ["Mo", 0.8605, 0.4965, 0.0697], ["S", 0.5268, 0.1624, 0.0078], ["S", 0.5282, 0.1613, 0.1306], ["Mo", 0.027, 0.8298, 0.0693], ["S", 0.6935, 0.4958, 0.0084], ["S", 0.6938, 0.4955, 0.1316], ["Mo", 0.0273, 0.3292, 0.07], ["S", 0.6935, 0.9948, 0.0078], ["S", 0.6928, 0.9956, 0.1311], ["Zr", 0.2816, 0.2568, 0.3624], ["O", 0.956, 0.9986, 0.6682], ["O", 0.4097, 0.0839, 0.4829], ["Zr", 0.6904, 0.2323, 0.7575], ["O", 0.8394, 0.374, 0.4358], ["Zr", 0.5066, 0.5347, 0.4521], ["Zr", 0.7798, 0.349, 0.6109], ["Zr", 0.7644, 0.1214, 0.3132], ["O", 0.2187, 0.3568, 0.3184], ["O", 0.1701, 0.8037, 0.4225], ["O", 0.5115, 0.0463, 0.7299], ["Zr", 0.288, 0.8845, 0.4928], ["O", 0.3795, 0.8074, 0.5514], ["Al", 0.2509, 0.3399, 0.5562], ["O", 0.479, 0.2915, 0.3569], ["O", 0.2008, 0.985, 0.5627], ["O", 0.4078, 0.0734, 0.6311], ["O", 0.0988, 0.7301, 0.5242], ["O", 0.2481, 0.0904, 0.3142], ["O", 0.8476, 0.122, 0.475], ["O", 0.4271, 0.8533, 0.4493], ["O", 0.1523, 0.1691, 0.5975], ["Al", 0.0363, 0.9855, 0.5687], ["O", 0.9734, 0.4973, 0.6396], ["O", 0.728, 0.5025, 0.6386], ["O", 0.9747, 0.7277, 0.6899], ["Zr", 0.8266, 0.0798, 0.6533], ["Al", 0.199, 0.4268, 0.4623], ["O", 0.3405, 0.51, 0.5158], ["O", 0.5927, 0.3898, 0.464], ["O", 0.1548, 0.5596, 0.4607], ["O", 0.8437, 0.217, 0.5843], ["O", 0.4295, 0.6369, 0.4124], ["Al", 0.3262, 0.6418, 0.7327], ["O", 0.7418, 0.0059, 0.7344], ["O", 0.0485, 0.767, 0.2996], ["O", 0.6418, 0.5666, 0.3911], ["O", 0.9003, 0.6019, 0.3904], ["O", 0.2096, 0.9295, 0.7271], ["Al", 0.5583, 0.9124, 0.7188], ["O", 0.6758, 0.1289, 0.8225], ["O", 0.5823, 0.581, 0.6935], ["Zr", 0.9455, 0.0155, 0.4261], ["O", 0.3942, 0.2816, 0.6517], ["O", 0.2098, 0.1562, 0.7262], ["Zr", 0.9997, 0.5952, 0.4604], ["O", 0.7664, 0.2425, 0.6788], ["O", 0.9349, 0.8593, 0.3776], ["O", 0.5457, 0.2963, 0.7485], ["Al", 0.7208, 0.4839, 0.5167], ["O", 0.8808, 0.5053, 0.5424], ["O", 0.1454, 0.0861, 0.4051], ["O", 0.7464, 0.8294, 0.4366], ["O", 0.8458, 0.0986, 0.3803], ["O", 0.8237, 0.6584, 0.4771], ["Zr", 0.0022, 0.6769, 0.5967], ["O", 0.3105, 0.4406, 0.6148], ["Al", 0.6542, 0.7344, 0.7801], ["Zr", 0.3881, 0.1382, 0.711], ["O", 0.636, 0.5704, 0.5437], ["Zr", 0.9993, 0.4207, 0.7154], ["O", 0.4478, 0.2012, 0.2389], ["Al", 0.1527, 0.7619, 0.7018], ["Zr", 0.4092, 0.8936, 0.6229], ["O", 0.191, 0.7718, 0.633], ["O", 0.9751, 0.9551, 0.4982], ["O", 0.8396, 0.0419, 0.2638], ["O", 0.8689, 0.0045, 0.5727], ["Zr", 0.5342, 0.5161, 0.6224], ["Zr", 0.2083, 0.2979, 0.6756], ["O", 0.6096, 0.9563, 0.6464], ["O", 0.3774, 0.2826, 0.5445], ["O", 0.3355, 0.9224, 0.3383], ["O", 0.7104, 0.8587, 0.8334], ["O", 0.5034, 0.7437, 0.759], ["O", 0.63, 0.3087, 0.5528], ["Zr", 0.4583, 0.1242, 0.3081], ["O", 0.321, 0.3682, 0.4348], ["O", 0.9155, 0.2752, 0.7719], ["O", 0.5359, 0.6936, 0.5995], ["O", 0.1582, 0.5836, 0.3441], ["Al", 0.4915, 0.2482, 0.5067], ["Al", 0.5729, 0.8216, 0.4294], ["O", 0.9971, 0.0362, 0.7946], ["Zr", 0.3418, 0.7654, 0.377], ["Al", 0.102, 0.4016, 0.3439], ["O", 0.0127, 0.2664, 0.6716], ["O", 0.8158, 0.781, 0.7478], ["O", 0.5553, 0.8744, 0.3641], ["Zr", 0.7634, 0.5814, 0.7169], ["O", 0.069, 0.3271, 0.4098], ["O", 0.911, 0.7958, 0.5827], ["O", 0.8367, 0.4565, 0.7439], ["Al", 0.8109, 0.702, 0.4073], ["Zr", 0.1363, 0.9079, 0.3544], ["O", 0.9192, 0.1445, 0.885], ["O", 0.5877, 0.0664, 0.2644], ["O", 0.6402, 0.5684, 0.794], ["Zr", 0.6941, 0.3963, 0.3785], ["Zr", 0.7708, 0.7925, 0.5258], ["O", 0.1529, 0.6281, 0.7402], ["Al", 0.4352, 0.6811, 0.545], ["Zr", 0.9721, 0.5628, 0.3022], ["Al", 0.8819, 0.2434, 0.4241], ["O", 0.1006, 0.2942, 0.5165], ["Zr", 0.8308, 0.0893, 0.8161], ["Al", 0.9223, 0.1662, 0.5367], ["O", 0.9295, 0.3298, 0.3188], ["O", 0.5697, 0.7476, 0.4976], ["O", 0.2411, 0.461, 0.7218], ["Al", 0.3127, 0.1475, 0.5961], ["Zr", 0.0175, 0.9362, 0.7274], ["O", 0.0255, 0.5331, 0.2322], ["O", 0.3787, 0.7896, 0.6915], ["O", 0.764, 0.4586, 0.3079], ["O", 0.6447, 0.1926, 0.3546], ["H", 0.3683, 0.2119, 0.2307], ["H", 0.0134, 0.4515, 0.2138], ["H", 0.8518, 0.9874, 0.2371], ["H", 0.5807, 0.0467, 0.2272], ["H", 0.5587, 0.4756, 0.7937], ["H", 0.0882, 0.1153, 0.8027], ["H", 0.745, 0.8382, 0.8651], ["H", 0.932, 0.1921, 0.9178]]}, "definitions": "The barrier for holes is the channel's valence edge less the insulator's, and that for electrons is the insulator's conduction edge less the channel's. By our own rule, the glass's valence edge passes over one filled level for every 20 anions, which in oxides usually puts it 0.2 to 0.7 eV under the highest, and with nitrogen can put it further. Its conduction edge passes over up to as many empty levels that are spread over fewer than ten atoms.", "run_times": ["r²SCAN and HSE06 on the channel in our DFT code, 2 runs (3 to 12 atoms): 8 to 30 s each on 16 vCPUs (AMD EPYC, Intel Xeon).", "melt, quench and vibrations of the glass with PET-MAD, 6 runs (112 atoms): 2,454 to 3,212 s each on 4 vCPUs (AMD EPYC).", "r²SCAN relaxation of the glass in our DFT code, 6 runs (112 atoms): 98 to 473 s each on 16 vCPUs (AMD EPYC, Intel Xeon).", "levels of the glass in our DFT code, once with HSE06 and twice with dielectric-dependent PBE0, 6 runs (112 atoms): 279 to 484 s each on 16 vCPUs (AMD EPYC, Intel Xeon).", "melt and quench of the film with PET-MAD, 16 runs (124 atoms): 737 to 2,290 s each on 4 vCPUs (AMD EPYC, Intel Xeon).", "relaxation of the sheet on the film with PET-MAD and D3, 16 runs (160 atoms): 459 to 663 s each on 4 vCPUs (AMD EPYC).", "r²SCAN+rVV10 relaxation of the stack in our DFT code, 16 runs (160 atoms): 52 to 189 s each on 16 vCPUs (AMD EPYC, Intel Xeon)."]}